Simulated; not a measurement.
{"formula": "Sr3Y2BiCu3FeO12", "space_group": "Amm2", "property": "electric field gradients and quadrupole couplings", "method": {"name": "r²SCAN+U (U = 3 eV on Cu and 2.5 eV on Fe)", "program": "dft", "known_error": "In our tests on 74 crystals, none a known magnet or with a U, 83 quadrupole couplings lay typically 10% from the measured ones, but small ones can be far off, and in four salts with nearly degenerate d orbitals Fe's Mössbauer splittings were mostly 1.6 to 3 times too large."}, "notes": ["The gradients are for atoms at rest. Vzz is the tensor's principal value of largest size. A coupling is the size of eQVzz/h, for the isotope's tabulated quadrupole moment Q (Stone, IAEA, INDC(NDS)-0833, 2021, and for Bi arXiv:2503.19488). A site's number counts its element's sites in the structure's order. The gradients are calculated with harder PAW data than usual, which can change the gradients at elements other than Bi by about a tenth.", "Spin–orbit coupling is left out, which can move the gradients at and beside Bi. In our tests it moved some heavy elements' by next to nothing, and Bi's in Bi₂Se₃ by over half.", "The gradients are those of the magnetic state, whose order, uneven filling of the orbitals or slight distortion can give a site a gradient or an asymmetry that the structure's symmetry forbids. Where it makes a site's atoms differ, the largest is given. An NQR line leaves out the hyperfine field of that order, which would split it.", "The remaining notes are on the crystal's structure and ground state.", "In our tests on ten oxides and oxychlorides of divalent Cu, the gap in r²SCAN with a U missed measured ones by 0.4 eV on average, and was from 1.0 too narrow to 0.4 too wide.", "r²SCAN+U can choose the wrong magnetic order, or give one to a crystal that really has none.", "Where Cu is beyond divalent, the gap and the moments can be false: r²SCAN with a U gave both to LaCuO₃, whose films are paramagnetic metals (Wang et al., arXiv:2504.07369, 2025)."], "caution": "The crystal's structure or ground state is in some doubt; see the notes after the results.", "structure": {"cell": {"a": 5.383, "b": 5.383, "c": 19.799}, "sites": [["Sr", "2a", 0, 0, 0], ["Sr", "2a", 0, 0, 0.3562], ["Sr", "2b", 0.5, 0, 0.5007], ["Y", "2a", 0, 0, 0.1804], ["Y", "2b", 0.5, 0, 0.6834], ["Bi", "2b", 0.5, 0, 0.8688], ["Cu", "2a", 0, 0, 0.7655], ["Cu", "2b", 0.5, 0, 0.0968], ["Cu", "2b", 0.5, 0, 0.2653], ["Fe", "2a", 0, 0, 0.5824], ["O", "2a", 0, 0, 0.487], ["O", "2a", 0, 0, 0.8782], ["O", "2b", 0.5, 0, 0.3783], ["O", "2b", 0.5, 0, 0.9744], ["O", "8f", 0.2478, 0.2479, 0.2494], ["O", "8f", 0.2484, 0.248, 0.6045]], "relaxed_in": "r²SCAN+U (U = 3 eV on Cu and 2.5 eV on Fe)", "starting_structure": "a calculated one from the Materials Project"}, "values": {"sites": {"Sr1": {"Vzz_1e21_V_per_m2": -5.81, "asymmetry": 0.32, "isotope": "87Sr", "quadrupole_coupling_size_MHz": 42.9, "highest_NQR_line_MHz": 7.09}, "Sr2": {"Vzz_1e21_V_per_m2": -0.104, "asymmetry": 0.52, "isotope": "87Sr", "quadrupole_coupling_size_MHz": 0.767, "highest_NQR_line_MHz": 0.125}, "Sr3": {"Vzz_1e21_V_per_m2": -5.98, "asymmetry": 0.31, "isotope": "87Sr", "quadrupole_coupling_size_MHz": 44.1, "highest_NQR_line_MHz": 7.3}, "Y1": {"Vzz_1e21_V_per_m2": -2.31, "asymmetry": 0.12}, "Y2": {"Vzz_1e21_V_per_m2": -1.66, "asymmetry": 0.16}, "Bi": {"Vzz_1e21_V_per_m2": -65.4, "asymmetry": 0.01, "Vzz_axis": "along c (towards a neighbouring O)", "isotope": "209Bi", "quadrupole_coupling_size_MHz": 667, "highest_NQR_line_MHz": 111}, "Cu1": {"Vzz_1e21_V_per_m2": -13.4, "asymmetry": 0.0, "isotope": "63Cu", "quadrupole_coupling_size_MHz": 71.1, "highest_NQR_line_MHz": 35.6}, "Cu2": {"Vzz_1e21_V_per_m2": -6.85, "asymmetry": 0.0, "isotope": "63Cu", "quadrupole_coupling_size_MHz": 36.4, "highest_NQR_line_MHz": 18.2}, "Cu3": {"Vzz_1e21_V_per_m2": -13.5, "asymmetry": 0.0, "isotope": "63Cu", "quadrupole_coupling_size_MHz": 71.8, "highest_NQR_line_MHz": 35.9}, "Fe": {"Vzz_1e21_V_per_m2": 3.15, "asymmetry": 0.02}, "O1": {"Vzz_1e21_V_per_m2": 2.11, "asymmetry": 0.01, "isotope": "17O", "quadrupole_coupling_size_MHz": 1.31, "highest_NQR_line_MHz": 0.392}, "O2": {"Vzz_1e21_V_per_m2": 7.89, "asymmetry": 0.13, "isotope": "17O", "quadrupole_coupling_size_MHz": 4.88, "highest_NQR_line_MHz": 1.46}, "O3": {"Vzz_1e21_V_per_m2": 7.92, "asymmetry": 0.13, "isotope": "17O", "quadrupole_coupling_size_MHz": 4.9, "highest_NQR_line_MHz": 1.47}, "O4": {"Vzz_1e21_V_per_m2": 6.02, "asymmetry": 0.01, "isotope": "17O", "quadrupole_coupling_size_MHz": 3.73, "highest_NQR_line_MHz": 1.12}, "O5": {"Vzz_1e21_V_per_m2": 8.24, "asymmetry": 0.35, "isotope": "17O", "quadrupole_coupling_size_MHz": 5.1, "highest_NQR_line_MHz": 1.49}, "O6": {"Vzz_1e21_V_per_m2": 7.0, "asymmetry": 0.51, "isotope": "17O", "quadrupole_coupling_size_MHz": 4.33, "highest_NQR_line_MHz": 1.24}}}, "ground_state": {"method": "r²SCAN+U", "program": "dft", "energy_above_hull_meV_per_atom": 44, "magnetic_order": "ferrimagnetic", "kind_of_order_is_decided_in_this_method": false}, "notes_on_the_results": {"notes": ["By Löwdin's projections, Bi's p orbital along the axis of Vzz holds 0.59 electrons, and the two across it 0.54 each on average. These counts move charge from anions to cations, so they compare only between sites with like neighbours, and to about 0.03 electron. In our tests an imbalance of under 0.2 electron followed the gradient poorly.", "The remaining notes are on the crystal's structure and ground state.", "The magnetic order is undecided, since the lowest states are too close to rank with confidence.", "The electrons with a U may settle in several states, and this is the lowest that a search found in this cell."]}, "run_times": {"this_property": ["r²SCAN+U single point with electric field gradients (22 atoms, 200 k-points, spin-polarised, 800 eV cutoff): 3.6 min on 16 vCPUs (AMD EPYC).", "r²SCAN+U single point (22 atoms, 200 k-points, spin-polarised): 69 s on 16 vCPUs (AMD EPYC).", "Together these used 76 vCPU-minutes."]}}